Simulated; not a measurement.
{"formula": "CdGeO3", "space_group": "Pnma", "property": "Bader charges", "method": {"name": "r²SCAN, with Bader's analysis of the density", "program": "our DFT code", "known_error": "In our tests on over 100 crystals, our DFT code's and VASP's mean charges of an element differed by 0.01 e in the median, and by about 0.3 e at most, in perchlorates, where our DFT code's match a calculation with all the electrons."}, "notes": ["A Bader charge is not an oxidation state: in a salt it's usually smaller, and in an alloy it also counts how the atoms share the space.", "Our own script averages the atoms' charges, and gives any maximum of the density on a bond between two like atoms of a non-metal or metalloid to those atoms.", "The remaining notes are on the crystal's structure and ground state.", "The gap of an oxide of Zn, Cd, In or tetravalent Sn in r²SCAN is often half the real one."], "caution": "The crystal's structure or ground state is in some doubt; see the notes after the results.", "values": {"mean_charges_e": {"Cd": 1.37, "Ge": 2.54, "O": -1.3}, "mean_basin_volumes_Å3": {"Cd": 12.7, "Ge": 6.1, "O": 10.8}}, "structure": {"cell": {"a": 5.279, "b": 7.445, "c": 5.225}, "sites": [["Cd", "4c", 0.0346, 0.25, 0.492], ["Ge", "4a", 0, 0, 0], ["O", "4c", 0.4746, 0.25, 0.5874], ["O", "8d", 0.2106, 0.5459, 0.7069]], "relaxed_in": "r²SCAN", "starting_structure": "a calculated one from the Materials Project"}, "ground_state": {"method": "r²SCAN", "program": "our DFT code", "energy_above_hull_meV_per_atom": 82, "magnetic_order": "none"}, "notes_on_the_results": {"notes": ["The remaining notes are on the crystal's structure and ground state.", "Another structure of this formula, one from the Materials Project in space group I4_1/a, lies 77 meV per atom below the crystal."]}, "run_times": {"this_property": ["Our DFT code, r²SCAN single point with Bader charges (20 atoms, 200 k-points): 33 s on 4 vCPUs (AMD EPYC)."]}}